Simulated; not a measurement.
{"material": "amorphous SiO₂/largely crystalline HfO₂ with an oxide layer of 50% Sn and 50% Sr", "family": "dipole layers between amorphous silica and largely crystalline hafnia", "design": {"dopant": "Sr", "codopant": "Sn", "share": 50}, "added_cations_1e14_per_cm2": {"Sn": 3.63, "Sr": 3.63}, "method": "Learned potentials made this structure. NEP89 quenched the two films, and PET-MAD relaxed them, and then, with every mass set to 25 u, melted the middle of the stack at 5000 K, held it at 3200 K for 4.5 ps, cooled it to 1400 K in 9 ps and then to 100 K, and relaxed it. r²SCAN at 500 eV (PAW, Γ point, dipole correction) then relaxed it for up to 12 steps, towards 0.12 eV/Å. Atoms tagged 0 stayed where the potentials put them, and those tagged 2 moved as one body. The undoped stacks' and crystalline oxides' values were calculated beforehand in the DFT code, with the same PAW files. A threshold shift is the vacuum step of a blank, which is the same stack with a layer of HfO₂, less this stack's.", "check_against_measurements": "This method missed its check: for six elements, differences between mean shifts were 0.32 V off, where 0.25 was allowed and predicting no change gives 0.44. That supports a large change's direction, and not its size. The other quantities are unchecked. No measured shift was compared for Sn. Measured with Sr alone, in other stacks: the most negative of five caps of unknown dose (Kirsch et al., Applied Physics Letters, 2008), whose shifts were 0.25 to 0.6 V in size (Sivasubramani et al., VLSI Symposium 2007).", "limits": "There is no silicon channel, gate metal or fixed charge, and the layer was put at the interface by hand. The potentials have no explicit long-range electrostatics. PET-MAD's energies favour large dipoles more than r²SCAN's do, so it probably exaggerates differences between layers. The slab's free faces can set its gap. The melt's height is fixed by an assumed volume for each oxide, which the added thickness mostly repeats.", "note": "This is one small glass. Its step scatters from glass to glass by 0.6 to 1.2 V, depending on the layer, so only the mean of many is a prediction. A state's shares are as the DFT code divides it among the atoms, and another division would give other shares.", "zero_of_the_shifts": "The blank only adds HfO₂ to HfO₂, which should shift nothing, yet its vacuum step lies 0.26 ± 0.05 V from that of the stack with no layer, for an unknown cause. So the zero of these shifts is unsure by about that much, and those from the blank were mostly more negative than the measured ones.", "threshold_shift_of_all_cells_V": {"mean": -0.624, "standard_error": 0.077, "cells": 123, "mean_from_the_stack_with_no_layer": -0.378}, "r2SCAN": {"vacuum_step_hafnia_less_silica_eV": -1.017, "slab_gap_eV": 3.206, "highest_filled_state_shares": {"O": 0.96, "Si": 0.02, "Hf": 0.01, "Sr": 0.01, "Sn": 0.01}, "lowest_empty_state_shares": {"O": 0.6, "Si": 0.02, "Hf": 0.03, "Sr": 0.03, "Sn": 0.33}, "threshold_shift_V": -0.322, "largest_force_left_eV_per_angstrom": 0.321, "dopants": {"Sn": {"effective_coordination_number": 4.8, "oxygen_bond_angstrom": 2.034, "share_of_its_oxygens_on_Si": 0.27, "share_of_its_oxygens_on_Hf": 0.53}, "Sr": {"effective_coordination_number": 5.38, "oxygen_bond_angstrom": 2.521, "share_of_its_oxygens_on_Si": 0.65, "share_of_its_oxygens_on_Hf": 0.3}}, "Si_O_Si_bridges": 45, "oxygens_on_one_Si": 7, "O_O_bonds": 0}, "structure_from_the_learned_potentials": {"cell_angstrom": [10.5, 10.5, 30.0], "elements": "O Si O O O O Si O O O Si O O O Si O O Si O Si O Si O O O Si O Si Si O Si Si O O O O Si O O O O O Si O O O O O Si Si Si Si O O O O O O O O Si O O Si Si Si O O Si O Si O Hf O O O Hf Hf Hf O O O Hf Hf O O O Hf Hf O O Hf O O O O Hf O O Hf Hf Hf O O O O O O Hf O Hf O O O O O Hf O Hf Hf O Hf O Hf O O O O O O Hf O Hf O O O O O Hf Hf O O O O Sr O O O Sn O O O O O Sn Sn O O Sr O O Sr Sr Sn", "tags": "10101111011001011011101010001011110111000010000100101010010000010110110022222221112212211212111112211222112221112121212121212121221122121211121111111111111111111111", "positions_angstrom": [[7.078, 3.294, 13.974], [9.276, 6.598, 9.179], [1.43, 10.112, 10.851], [2.996, 5.014, 5.462], [7.344, 0.738, 14.244], [7.436, 9.016, 12.698], [8.62, 4.726, 11.28], [9.65, 10.123, 12.011], [1.563, 6.036, 7.192], [8.563, 6.23, 10.58], [0.527, 0.481, 11.941], [9.256, 2.443, 7.746], [2.486, 1.594, 9.186], [10.139, 4.367, 11.23], [8.118, 1.306, 7.635], [7.802, 1.129, 11.829], [3.426, 5.882, 12.318], [5.619, 5.34, 8.733], [3.352, 1.056, 11.494], [2.729, 0.326, 10.19], [8.313, 5.231, 12.792], [3.418, 9.474, 7.716], [2.124, 4.291, 14.26], [8.483, 7.932, 8.66], [5.03, 1.625, 13.397], [4.455, 5.193, 6.164], [5.246, 6.572, 5.802], [1.819, 4.564, 6.529], [6.302, 1.957, 14.435], [4.248, 5.209, 7.822], [4.906, 1.148, 11.848], [0.769, 3.377, 10.67], [0.865, 6.153, 12.968], [7.787, 3.518, 10.647], [0.328, 7.123, 9.125], [5.456, 7.543, 11.699], [8.27, 10.445, 13.048], [2.013, 3.969, 11.531], [0.644, 3.569, 9.033], [4.739, 2.2, 7.879], [10.146, 8.079, 6.751], [4.772, 8.794, 7.14], [5.792, 8.902, 12.533], [6.522, 4.073, 8.213], [7.016, 1.912, 6.601], [3.622, 9.763, 9.318], [6.17, 6.789, 8.26], [5.64, 2.158, 10.837], [5.922, 2.996, 7.122], [5.887, 7.631, 6.887], [7.233, 1.956, 10.57], [8.675, 8.676, 7.235], [1.061, 0.697, 13.452], [8.685, 10.321, 7.283], [0.359, 1.893, 11.137], [0.257, 4.085, 6.426], [2.465, 3.141, 7.05], [5.052, 8.967, 13.931], [2.119, 8.528, 7.569], [7.323, 1.287, 9.05], [10.026, 3.853, 7.879], [3.101, 0.407, 6.983], [5.366, 3.873, 5.862], [4.938, 6.02, 11.794], [0.922, 7.451, 7.632], [7.092, 4.868, 13.784], [5.732, 5.331, 13.052], [9.201, 5.213, 8.28], [2.035, 5.114, 12.753], [5.296, 5.348, 10.333], [3.167, 1.871, 7.73], [7.318, 8.254, 6.397], [9.782, 2.417, 23.009], [8.427, 9.42, 24.469], [3.176, 5.916, 24.479], [8.426, 5.916, 24.471], [9.794, 5.915, 23.002], [7.125, 4.164, 24.108], [9.794, 9.418, 23.0], [9.659, 5.809, 20.854], [6.754, 7.99, 19.363], [8.584, 5.757, 18.523], [1.88, 7.666, 24.109], [7.131, 7.667, 24.1], [4.294, 7.63, 18.924], [8.368, 0.68, 22.519], [5.977, 2.419, 24.537], [0.725, 2.194, 18.236], [8.35, 7.412, 20.399], [3.118, 4.159, 22.528], [1.711, 7.787, 18.563], [1.872, 0.668, 24.116], [3.321, 6.611, 16.13], [4.25, 9.459, 20.762], [7.058, 5.674, 20.591], [9.315, 3.946, 15.894], [5.395, 9.504, 18.866], [0.724, 2.417, 24.538], [5.647, 4.164, 22.724], [5.749, 2.332, 19.324], [3.092, 4.135, 20.437], [4.542, 5.917, 23.006], [0.398, 4.164, 22.726], [5.986, 5.922, 24.529], [1.789, 0.448, 18.583], [9.59, 2.459, 20.934], [3.13, 7.669, 22.525], [5.646, 0.671, 22.724], [4.53, 2.418, 23.016], [1.937, 2.556, 19.97], [2.925, 0.671, 20.308], [4.244, 5.962, 20.898], [5.987, 9.415, 24.53], [7.092, 2.546, 20.74], [5.657, 7.668, 22.712], [1.877, 3.652, 17.215], [7.125, 0.67, 24.108], [4.562, 4.129, 19.003], [4.541, 9.418, 23.008], [0.315, 9.51, 19.005], [3.168, 2.42, 24.497], [2.875, 7.681, 20.33], [8.369, 4.158, 22.52], [8.479, 4.103, 20.22], [0.735, 5.92, 24.533], [1.686, 9.401, 20.581], [3.176, 9.42, 24.48], [4.331, 2.385, 20.92], [0.398, 0.671, 22.725], [3.117, 0.68, 22.53], [5.609, 6.115, 19.289], [2.015, 9.229, 15.168], [1.873, 4.164, 24.115], [8.418, 2.419, 24.488], [6.013, 5.643, 17.377], [0.409, 7.667, 22.716], [1.844, 5.725, 20.077], [8.382, 7.669, 22.515], [8.434, 0.863, 20.426], [0.216, 5.936, 18.812], [9.242, 9.463, 20.794], [0.734, 9.414, 24.532], [6.829, 0.446, 19.274], [9.814, 7.737, 19.105], [4.07, 4.291, 16.373], [5.441, 10.153, 11.579], [9.227, 9.695, 14.348], [9.743, 0.793, 18.855], [7.831, 4.775, 16.97], [7.272, 5.68, 15.16], [5.528, 2.21, 15.82], [4.354, 0.863, 18.874], [7.333, 3.401, 18.408], [0.526, 1.627, 16.254], [0.337, 10.422, 15.25], [1.791, 7.76, 16.514], [0.525, 6.114, 16.72], [5.177, 9.444, 16.983], [5.532, 7.496, 15.718], [10.204, 3.916, 18.874], [0.194, 9.167, 16.943], [9.645, 7.66, 12.725], [3.967, 0.166, 15.296], [0.733, 4.312, 15.715]]}, "structure_after_r2SCAN": {"cell_angstrom": [10.5, 10.5, 30.0], "elements": "O Si O O O O Si O O O Si O O O Si O O Si O Si O Si O O O Si O Si Si O Si Si O O O O Si O O O O O Si O O O O O Si Si Si Si O O O O O O O O Si O O Si Si Si O O Si O Si O Hf O O O Hf Hf Hf O O O Hf Hf O O O Hf Hf O O Hf O O O O Hf O O Hf Hf Hf O O O O O O Hf O Hf O O O O O Hf O Hf Hf O Hf O Hf O O O O O O Hf O Hf O O O O O Hf Hf O O O O Sr O O O Sn O O O O O Sn Sn O O Sr O O Sr Sr Sn", "tags": "10101111011001011011101010001011110111000010000100101010010000010110110022222221112212211212111112211222112221112121212121212121221122121211121111111111111111111111", "positions_angstrom": [[6.794, 3.408, 14.409], [9.276, 6.598, 9.179], [1.486, 10.127, 10.774], [2.996, 5.014, 5.462], [7.591, 0.786, 14.14], [7.452, 8.966, 12.595], [8.738, 4.614, 11.112], [9.691, 10.011, 11.852], [1.563, 6.036, 7.192], [8.557, 6.175, 10.577], [0.513, 0.439, 11.805], [9.256, 2.443, 7.746], [2.486, 1.594, 9.186], [10.296, 4.48, 11.143], [8.118, 1.306, 7.635], [7.923, 1.085, 11.761], [3.554, 5.744, 12.328], [5.619, 5.34, 8.733], [3.445, 1.088, 11.488], [2.795, 0.353, 10.195], [8.404, 4.747, 12.656], [3.418, 9.474, 7.716], [2.284, 3.876, 14.035], [8.483, 7.932, 8.66], [5.133, 1.549, 13.498], [4.455, 5.193, 6.164], [5.246, 6.572, 5.802], [1.819, 4.564, 6.529], [6.413, 1.778, 14.559], [4.248, 5.209, 7.822], [4.989, 1.177, 11.897], [0.832, 3.363, 10.63], [1.049, 6.015, 13.123], [8.008, 3.404, 10.399], [0.328, 7.123, 9.125], [5.432, 7.561, 11.563], [8.372, 10.345, 12.919], [2.125, 3.921, 11.413], [0.644, 3.569, 9.033], [4.739, 2.2, 7.879], [10.146, 8.079, 6.751], [4.772, 8.794, 7.14], [5.814, 8.923, 12.385], [6.522, 4.073, 8.213], [7.016, 1.912, 6.601], [3.622, 9.763, 9.318], [6.17, 6.789, 8.26], [5.768, 2.259, 10.982], [5.922, 2.996, 7.122], [5.887, 7.631, 6.887], [7.31, 1.927, 10.55], [8.675, 8.676, 7.235], [1.055, 0.659, 13.301], [8.685, 10.321, 7.283], [0.326, 1.906, 11.095], [0.257, 4.085, 6.426], [2.465, 3.141, 7.05], [5.042, 8.999, 13.752], [2.119, 8.528, 7.569], [7.323, 1.287, 9.05], [10.026, 3.853, 7.879], [3.101, 0.407, 6.983], [5.366, 3.873, 5.862], [5.013, 6.018, 11.747], [0.922, 7.451, 7.632], [7.228, 4.814, 13.706], [5.923, 5.451, 13.006], [9.201, 5.213, 8.28], [2.17, 4.951, 12.734], [5.358, 5.294, 10.328], [3.167, 1.871, 7.73], [7.318, 8.254, 6.397], [10.094, 1.892, 22.378], [8.739, 8.896, 23.839], [3.489, 5.392, 23.849], [8.739, 5.392, 23.84], [10.107, 5.391, 22.372], [7.438, 3.64, 23.478], [10.107, 8.893, 22.37], [9.956, 5.284, 20.259], [7.05, 7.475, 18.791], [8.812, 5.363, 18.016], [2.192, 7.142, 23.479], [7.444, 7.143, 23.47], [4.591, 7.104, 18.33], [8.681, 0.156, 21.889], [6.289, 1.894, 23.907], [0.913, 1.752, 17.995], [8.643, 6.888, 19.793], [3.431, 3.635, 21.898], [2.008, 7.34, 17.924], [2.184, 0.144, 23.486], [3.493, 6.248, 15.519], [4.559, 8.949, 20.174], [7.323, 5.181, 20.048], [9.432, 3.533, 15.284], [5.723, 8.985, 18.364], [1.037, 1.892, 23.908], [5.96, 3.64, 22.094], [6.027, 1.821, 18.51], [3.416, 3.62, 19.819], [4.855, 5.393, 22.376], [0.711, 3.64, 22.096], [6.299, 5.398, 23.898], [2.037, -0.016, 18.027], [9.9, 1.935, 20.26], [3.443, 7.144, 21.894], [5.959, 0.146, 22.094], [4.842, 1.894, 22.385], [2.186, 2.027, 19.583], [3.239, 0.156, 19.728], [4.548, 5.425, 20.281], [6.3, 8.891, 23.9], [7.353, 2.026, 20.021], [5.97, 7.144, 22.082], [2.125, 3.246, 16.981], [7.438, 0.145, 23.477], [4.847, 3.646, 18.376], [4.854, 8.894, 22.378], [0.588, 9.004, 18.478], [3.48, 1.895, 23.867], [3.155, 7.156, 19.702], [8.682, 3.633, 21.89], [8.688, 3.617, 19.631], [1.048, 5.396, 23.903], [2.0, 8.88, 20.007], [3.488, 8.895, 23.85], [4.65, 1.867, 20.249], [0.711, 0.147, 22.095], [3.43, 0.156, 21.899], [5.907, 5.604, 18.694], [2.142, 8.94, 14.724], [2.186, 3.64, 23.485], [8.731, 1.894, 23.858], [6.215, 5.206, 16.739], [0.721, 7.143, 22.086], [2.157, 5.234, 19.486], [8.694, 7.145, 21.885], [8.676, 0.364, 19.812], [0.516, 5.446, 18.268], [9.538, 8.963, 20.176], [1.047, 8.89, 23.901], [7.117, -0.057, 18.618], [10.161, 7.224, 18.573], [4.199, 3.977, 15.875], [5.545, 10.224, 11.467], [9.291, 9.538, 14.176], [9.977, 0.263, 18.252], [8.087, 4.444, 16.434], [7.824, 5.822, 14.822], [5.746, 1.725, 16.031], [4.591, 0.315, 18.234], [7.602, 3.028, 17.806], [0.745, 1.413, 15.909], [0.493, 10.141, 14.967], [1.886, 7.269, 15.851], [0.71, 5.574, 16.202], [5.514, 8.987, 16.504], [5.647, 7.168, 15.184], [10.36, 3.48, 18.273], [0.309, 8.691, 16.433], [9.607, 7.351, 12.922], [4.008, -0.093, 15.452], [0.874, 3.598, 15.427]]}, "run_times": ["melt and quench of 2 cells with the learned potential PET-MAD, 64 runs (164 atoms): 2,154 to 6,388 s each on 4 vCPUs (AMD EPYC, Intel Xeon).", "r²SCAN relaxation, 127 runs (164 atoms): 113 to 1,072 s each on 16 vCPUs (AMD EPYC, Intel Xeon).", "HSE06 single point, 3 runs (164 atoms): 432 to 1,224 s each on 16 vCPUs (AMD EPYC, Intel Xeon)."]}